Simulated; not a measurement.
{"series": "Core levels of the products of the adsorption of the compounds MH4 on bare CoSi₂(111), ending in a Si–Co–Si trilayer", "what_changes": "the central atom M", "about": "These values are gathered from the members' own records, and the series may have further members that aren't given here. A pair of members is compared in the methods that have both. The methods disagree on it if two put it in opposite orders, each by more than any stated margin, and it's otherwise too close to tell if one is within that margin. Signs are counted likewise. A percentage is null where the mean size is within the margin. Agreement between methods doesn't show that they're right.", "quantities": [{"quantity": "shift of the named atom's line from the free molecule's, in eV", "methods_and_checks": ["Plane-wave PAW DFT in VASP 6.6.1, as the difference of total energies with and without a core hole, corrected on a surface for the hole's periodic images. Each functional takes the same structure, which r²SCAN+rVV10 in our DFT code relaxed, mostly from a learned potential's proposal. Each element's binding energies are tied to one measured line, so the functionals' agreement on their size shows little, and it's their changes between members that test them. The runs have a frozen core, and on our test molecules r²SCAN's 2p shifts of Al, Si, P and S were on average 6 to 7% larger than all-electron PySCF's, by up to 0.6 eV, and some metals' were off by as large a share or more. A small shift whose initial- and final-state parts nearly cancel can be off by a larger one. A member with unlike atoms of an element gives the sort that its note names. Unless the quantity names an element, that atom can be of another element from one member to the next, as the one that binds comes first. Outside metals each face has its own zero, its vacuum level, so a change of binding energy between faces includes that of their potentials, and spectra wouldn't show it as it stands. Members can differ in their site and coverage, and their own records have the known errors."], "members": [{"member": "SiH4", "note": "2p3/2 of Si in SiH3, bonded to 3 H, and to Co of the surface; counted from free SiH4's Si bonded to 4 H; its sort is unchecked against measurements", "r²SCAN": -2.69, "RPBE": -2.82, "PBEsol": -2.65}, {"member": "GeH4", "note": "3d5/2 of Ge in GeH2, bonded to 2 H, and to Co and Si of the surface; counted from free GeH4's Ge bonded to 4 H; its sort is unchecked against measurements", "r²SCAN": -1.96, "RPBE": -2.11, "PBEsol": -2.01}], "agreement": {"margin": 0.1, "all methods": {"on_each_member's_sign": {"agree": 2, "disagree": 0}, "on_each_pair's_order": {"agree": 1, "disagree": 0}}, "RPBE against r²SCAN": {"on_each_member's_sign": {"agree": 2, "disagree": 0}, "on_each_pair's_order": {"agree": 1, "disagree": 0}, "mean_difference": -0.14, "mean_absolute_difference_as_percent_of_the_mean_size": 6.0, "mean_absolute_difference_in_changes_between_members_as_percent_of_their_mean_size": 2.7}, "PBEsol against r²SCAN": {"on_each_member's_sign": {"agree": 2, "disagree": 0}, "on_each_pair's_order": {"agree": 1, "disagree": 0}, "mean_difference": -0.005, "mean_absolute_difference_as_percent_of_the_mean_size": 1.9, "mean_absolute_difference_in_changes_between_members_as_percent_of_their_mean_size": 12.3}}}, {"quantity": "shift from the substrate's own line, of a surface atom that the species has changed, in eV", "methods_and_checks": ["Plane-wave PAW DFT in VASP 6.6.1, as the difference of total energies with and without a core hole, corrected on a surface for the hole's periodic images. Each functional takes the same structure, which r²SCAN+rVV10 in our DFT code relaxed, mostly from a learned potential's proposal. Each element's binding energies are tied to one measured line, so the functionals' agreement on their size shows little, and it's their changes between members that test them. The runs have a frozen core, and on our test molecules r²SCAN's 2p shifts of Al, Si, P and S were on average 6 to 7% larger than all-electron PySCF's, by up to 0.6 eV, and some metals' were off by as large a share or more. A small shift whose initial- and final-state parts nearly cancel can be off by a larger one. A member with unlike atoms of an element gives the sort that its note names. Unless the quantity names an element, that atom can be of another element from one member to the next, as the one that binds comes first. Outside metals each face has its own zero, its vacuum level, so a change of binding energy between faces includes that of their potentials, and spectra wouldn't show it as it stands. Members can differ in their site and coverage, and their own records have the known errors."], "members": [{"member": "SiH4", "note": "2p3/2 of surface Co bonded to 7 Si, and to Si of the species; its sort is unchecked against measurements", "r²SCAN": 0.0, "RPBE": -0.02, "PBEsol": -0.03}, {"member": "GeH4", "note": "2p3/2 of surface Si bonded to H, 3 Co and 2 Si, and to Ge of the species; its sort is unchecked against measurements", "r²SCAN": 0.02, "RPBE": 0.0, "PBEsol": 0.0}], "agreement": {"margin": 0.1, "all methods": {"on_each_member's_sign": {"agree": 0, "disagree": 0, "too_close_to_tell": 2}, "on_each_pair's_order": {"agree": 0, "disagree": 0, "too_close_to_tell": 1}}, "RPBE against r²SCAN": {"on_each_member's_sign": {"agree": 0, "disagree": 0, "too_close_to_tell": 2}, "on_each_pair's_order": {"agree": 0, "disagree": 0, "too_close_to_tell": 1}, "mean_difference": -0.02, "mean_absolute_difference_as_percent_of_the_mean_size": null, "mean_absolute_difference_in_changes_between_members_as_percent_of_their_mean_size": null}, "PBEsol against r²SCAN": {"on_each_member's_sign": {"agree": 0, "disagree": 0, "too_close_to_tell": 2}, "on_each_pair's_order": {"agree": 0, "disagree": 0, "too_close_to_tell": 1}, "mean_difference": -0.025, "mean_absolute_difference_as_percent_of_the_mean_size": null, "mean_absolute_difference_in_changes_between_members_as_percent_of_their_mean_size": null}}}]}